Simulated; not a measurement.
{"material": "amorphous SiO₂/largely crystalline HfO₂ with an oxide layer of 50% Be and 50% Nb, at 10.9×10¹⁴ cations/cm²", "family": "thinner and thicker dipole layers between amorphous silica and largely crystalline hafnia", "design": {"dopant": "Nb", "codopant": "Be", "share": 50, "cations": 12}, "added_cations_1e14_per_cm2": {"Be": 5.44, "Nb": 5.44}, "method": "Learned potentials made this structure. NEP89 quenched the two films, and PET-MAD relaxed them, and then, with every mass set to 25 u, melted the middle of the stack at 5000 K, held it at 3200 K for 4.5 ps, cooled it to 1400 K in 9 ps and then to 100 K, and relaxed it. r²SCAN at 500 eV (PAW, Γ point, dipole correction) then relaxed it for up to 12 steps, towards 0.12 eV/Å. Atoms tagged 0 stayed where the potentials put them, and those tagged 2 moved as one body. The undoped stacks' and crystalline oxides' values were calculated beforehand in the DFT code, with the same PAW files. A threshold shift is the vacuum step of a blank, which is the same stack with a layer of HfO₂, less this stack's. The blank's layer has as many cations as this one. What HSE06 adds to the blank is taken from a blank with eight. No cell was tested for whether bonds still join the silica to the hafnia.", "check_against_measurements": "At this dose the method failed its check. With La, Al and Y, mean shifts from the blank were 0.37 V off, where predicting no shift gives 0.29, though the three came out in the measured order. From the stack with no layer, which wasn't the check's zero, they were 0.20 V off. The measured values were interpolated or scaled from other doses, and the other elements and quantities are unchecked at this one. No measured shift was compared for Be. No measured shift was compared for Nb.", "limits": "There is no silicon channel, gate metal or fixed charge, and the layer was put at the interface by hand. The potentials have no explicit long-range electrostatics. PET-MAD's energies favour large dipoles more than r²SCAN's do, so it probably exaggerates differences between layers. The slab's free faces can set its gap. The melt's height is fixed by an assumed volume for each oxide, which the added thickness mostly repeats.", "note": "This is one small glass. Its step scatters from glass to glass by 0.6 to 1.2 V, depending on the layer, so only the mean of many is a prediction. A state's shares are as the DFT code divides it among the atoms, and another division would give other shares.", "zero_of_the_shifts": "The blank only adds HfO₂ to HfO₂, which should shift nothing, yet its vacuum step lies 0.41 ± 0.05 V from that of the stack with no layer, for an unknown cause. So the zero of these shifts is unsure by about that much, and those from the blank were mostly more negative than the measured ones. This layer's mean shift is negative from the blank and positive from the stack with no layer, so the calculation doesn't show which way it moves a threshold.", "threshold_shift_of_all_cells_V": {"mean": -0.128, "standard_error": 0.07, "cells": 126, "mean_from_the_stack_with_no_layer": 0.292}, "r2SCAN": {"vacuum_step_hafnia_less_silica_eV": -2.571, "slab_gap_eV": 2.647, "highest_filled_state_shares": {"Si": 0.03, "O": 0.94, "Hf": 0.0, "Be": 0.03, "Nb": 0.0}, "lowest_empty_state_shares": {"Si": 0.0, "O": 0.32, "Hf": 0.06, "Be": 0.0, "Nb": 0.62}, "threshold_shift_V": 0.908, "largest_force_left_eV_per_angstrom": 0.117, "dopants": {"Be": {"effective_coordination_number": 3.05, "oxygen_bond_angstrom": 1.561, "share_of_its_oxygens_on_Si": 0.53, "share_of_its_oxygens_on_Hf": 0.33}, "Nb": {"effective_coordination_number": 5.12, "oxygen_bond_angstrom": 1.95, "share_of_its_oxygens_on_Si": 0.04, "share_of_its_oxygens_on_Hf": 0.86}}, "Si_O_Si_bridges": 44, "oxygens_on_one_Si": 8, "O_O_bonds": 0}, "structure_from_the_learned_potentials": {"cell_angstrom": [10.5, 10.5, 30.0], "elements": "Si O O Si O O O O O O O O O O Si O O O O Si O Si O Si O O O Si O O Si O Si Si O O O O O Si O O Si Si Si Si Si O O O O O O Si Si O O O Si Si Si Si O O O O O O Si Si O O O O O Hf O O Hf Hf O O O Hf Hf O Hf O Hf O O Hf O O O O O O O O O O Hf Hf O Hf O Hf Hf Hf O O Hf O O O O O O O O Hf O O O O O O Hf O O Hf O Hf Hf O Hf O Hf Hf Hf O O O O O O O O Be Nb O O Nb O O O O O Nb Be O Nb Be O O O O O Be Nb O Be O Be Nb O", "tags": "011000001100101101111111010100100110011011101011111001101100001100000110122221121212221222111222221221211121111121112211121121211222111122212122111111111111111111111111111111111", "positions_angstrom": [[5.218, 5.362, 8.108], [1.095, 5.963, 11.653], [7.998, 3.82, 9.305], [4.324, 3.213, 6.219], [1.137, 1.319, 6.035], [6.629, 0.207, 6.238], [0.399, 10.289, 8.189], [4.559, 6.758, 7.549], [2.488, 4.121, 10.236], [1.613, 10.068, 12.063], [2.836, 3.386, 5.577], [2.194, 7.564, 6.765], [0.77, 8.019, 10.016], [7.838, 1.337, 8.355], [1.465, 3.116, 9.472], [9.402, 6.013, 10.124], [4.456, 1.588, 6.348], [9.113, 9.373, 9.946], [6.08, 7.075, 11.909], [0.512, 9.998, 13.269], [5.574, 5.588, 9.636], [4.361, 9.879, 9.549], [3.576, 0.413, 10.536], [6.096, 2.939, 12.023], [0.028, 6.51, 5.617], [9.611, 10.235, 12.518], [10.154, 7.907, 7.77], [10.494, 6.898, 10.938], [5.563, 3.87, 5.343], [4.366, 4.037, 7.642], [0.946, 2.275, 13.638], [4.326, 9.26, 6.396], [7.028, 4.199, 6.045], [9.317, 4.722, 9.162], [9.555, 7.734, 11.966], [3.38, 8.829, 8.761], [7.637, 2.713, 6.253], [5.338, 9.028, 10.459], [2.27, 1.936, 12.647], [1.472, 2.885, 6.314], [3.712, 6.197, 11.286], [7.346, 9.319, 12.002], [5.852, 8.693, 11.961], [0.607, 7.782, 6.447], [2.508, 5.152, 11.532], [0.201, 0.11, 6.568], [8.857, 9.164, 11.557], [5.813, 4.531, 11.943], [0.621, 0.809, 14.241], [10.173, 3.042, 12.964], [7.21, 1.649, 20.702], [1.792, 2.91, 7.905], [9.182, 0.542, 6.256], [5.302, 5.862, 11.205], [7.792, 2.244, 9.73], [9.522, 5.233, 7.666], [6.364, 2.268, 10.555], [1.402, 1.687, 10.249], [10.381, 8.952, 9.002], [7.81, 1.194, 6.753], [5.103, 0.162, 6.789], [3.623, 8.076, 7.336], [0.026, 3.769, 9.592], [8.882, 1.862, 10.833], [5.194, 0.178, 8.397], [0.514, 9.245, 5.733], [6.644, 5.122, 7.34], [0.252, 3.848, 5.841], [9.777, 5.136, 6.079], [2.256, 0.844, 11.318], [2.843, 4.334, 12.856], [8.309, 4.967, 5.357], [0.184, 9.834, 21.023], [5.481, 8.444, 22.832], [5.482, 5.725, 22.648], [1.984, 6.98, 24.229], [1.983, 5.726, 22.648], [9.656, 10.119, 18.75], [9.186, 6.202, 20.523], [5.479, 1.724, 24.221], [5.363, 2.584, 19.385], [3.729, 0.431, 24.586], [2.077, 4.527, 19.079], [7.23, 9.562, 23.118], [0.231, 4.317, 23.135], [1.978, 3.199, 22.839], [7.067, 8.509, 19.4], [7.228, 2.871, 24.655], [8.978, 1.724, 24.224], [8.981, 3.202, 22.843], [7.049, 9.185, 17.502], [3.489, 2.909, 18.634], [6.996, 4.342, 20.629], [7.23, 8.126, 24.652], [1.974, 0.476, 22.634], [8.985, 5.73, 22.654], [8.978, 0.477, 22.635], [1.983, 8.446, 22.831], [7.207, 6.85, 20.699], [0.229, 2.871, 24.657], [5.479, 0.473, 22.634], [1.104, 3.33, 14.838], [3.731, 4.314, 23.128], [1.78, 0.656, 20.501], [3.794, 4.652, 21.021], [5.412, 5.788, 20.44], [3.732, 8.128, 24.65], [2.112, 5.923, 20.553], [5.246, 0.974, 20.663], [0.266, 3.402, 19.302], [7.519, 9.678, 20.954], [4.804, 4.883, 18.375], [5.482, 6.978, 24.23], [6.176, 4.004, 15.044], [0.494, 7.214, 20.252], [1.643, 1.886, 18.695], [7.228, 0.43, 24.59], [3.734, 5.683, 24.603], [5.411, 9.993, 19.321], [8.996, 2.29, 19.101], [0.222, 1.924, 20.826], [3.732, 9.562, 23.114], [2.573, 7.099, 18.709], [3.648, 9.86, 20.995], [7.232, 5.683, 24.608], [2.893, 3.835, 16.775], [8.982, 8.449, 22.84], [3.746, 7.223, 20.874], [9.068, 0.655, 20.522], [5.481, 3.198, 22.836], [0.239, 5.684, 24.611], [1.978, 1.724, 24.222], [7.508, 2.837, 12.944], [2.622, 10.297, 16.828], [9.197, 5.107, 16.836], [7.382, 4.183, 17.636], [0.233, 9.564, 23.116], [0.226, 0.429, 24.591], [8.984, 6.981, 24.236], [3.215, 5.774, 17.32], [7.231, 4.316, 23.133], [6.84, 1.518, 17.717], [3.729, 2.872, 24.652], [0.236, 8.127, 24.65], [4.7, 6.315, 16.154], [1.99, 9.604, 19.091], [0.904, 9.04, 16.861], [10.294, 5.741, 14.971], [4.928, 9.244, 13.112], [4.574, 9.998, 14.37], [7.23, 3.011, 19.17], [9.322, 4.983, 18.971], [8.922, 7.765, 19.176], [0.153, 8.588, 18.679], [4.014, 9.075, 17.466], [8.797, 3.817, 15.175], [0.248, 3.823, 17.217], [0.58, 8.645, 14.133], [4.826, 2.293, 12.732], [3.787, 8.592, 19.451], [8.895, 2.465, 12.204], [3.161, 10.204, 15.034], [6.139, 5.193, 16.414], [3.518, 2.994, 12.845], [2.243, 6.706, 15.755], [5.683, 0.069, 15.37], [10.249, 6.949, 17.255], [5.364, 7.405, 19.069], [7.583, 6.277, 16.192], [1.454, 3.58, 16.304], [0.61, 7.362, 15.545], [0.288, 4.697, 21.006], [7.505, 3.476, 14.415], [3.95, 1.231, 17.517], [10.116, 4.115, 14.402], [5.838, 0.072, 17.164], [3.421, 1.876, 20.551]]}, "structure_after_r2SCAN": {"cell_angstrom": [10.5, 10.5, 30.0], "elements": "Si O O Si O O O O O O O O O O Si O O O O Si O Si O Si O O O Si O O Si O Si Si O O O O O Si O O Si Si Si Si Si O O O O O O Si Si O O O Si Si Si Si O O O O O O Si Si O O O O O Hf O O Hf Hf O O O Hf Hf O Hf O Hf O O Hf O O O O O O O O O O Hf Hf O Hf O Hf Hf Hf O O Hf O O O O O O O O Hf O O O O O O Hf O O Hf O Hf Hf O Hf O Hf Hf Hf O O O O O O O O Be Nb O O Nb O O O O O Nb Be O Nb Be O O O O O Be Nb O Be O Be Nb O", "tags": "011000001100101101111111010100100110011011101011111001101100001100000110122221121212221222111222221221211121111121112211121121211222111122212122111111111111111111111111111111111", "positions_angstrom": [[5.218, 5.362, 8.108], [1.169, 5.93, 11.642], [8.038, 3.788, 9.348], [4.324, 3.213, 6.219], [1.137, 1.319, 6.035], [6.629, 0.207, 6.238], [0.399, 10.289, 8.189], [4.559, 6.758, 7.549], [2.531, 4.094, 10.205], [1.608, 9.964, 11.919], [2.836, 3.386, 5.577], [2.194, 7.564, 6.765], [0.793, 7.998, 9.992], [7.838, 1.337, 8.355], [1.499, 3.082, 9.469], [9.463, 5.969, 10.119], [4.456, 1.588, 6.348], [9.136, 9.349, 9.978], [6.148, 7.012, 11.895], [0.618, 9.802, 13.207], [5.588, 5.547, 9.637], [4.425, 9.818, 9.528], [3.696, 0.333, 10.561], [6.216, 2.887, 12.05], [0.028, 6.51, 5.617], [9.65, 10.093, 12.611], [10.154, 7.907, 7.77], [10.557, 6.854, 10.914], [5.563, 3.87, 5.343], [4.366, 4.037, 7.642], [1.114, 2.026, 13.556], [4.326, 9.26, 6.396], [7.028, 4.199, 6.045], [9.356, 4.683, 9.156], [9.604, 7.662, 11.957], [3.38, 8.829, 8.761], [7.637, 2.713, 6.253], [5.436, 8.928, 10.368], [2.446, 1.756, 12.593], [1.472, 2.885, 6.314], [3.78, 6.131, 11.33], [7.377, 9.26, 12.009], [5.897, 8.619, 11.893], [0.607, 7.782, 6.447], [2.567, 5.087, 11.518], [0.201, 0.11, 6.568], [8.889, 9.089, 11.579], [5.93, 4.477, 11.94], [0.807, 0.582, 14.201], [10.353, 2.81, 12.886], [7.778, 1.205, 20.522], [1.792, 2.91, 7.905], [9.182, 0.542, 6.256], [5.365, 5.792, 11.211], [7.841, 2.2, 9.735], [9.522, 5.233, 7.666], [6.431, 2.203, 10.586], [1.497, 1.634, 10.214], [10.381, 8.952, 9.002], [7.81, 1.194, 6.753], [5.103, 0.162, 6.789], [3.623, 8.076, 7.336], [0.052, 3.717, 9.605], [8.955, 1.739, 10.782], [5.194, 0.178, 8.397], [0.514, 9.245, 5.733], [6.644, 5.122, 7.34], [0.252, 3.848, 5.841], [9.777, 5.136, 6.079], [2.333, 0.738, 11.246], [2.908, 4.213, 12.803], [8.309, 4.967, 5.357], [0.738, 9.334, 20.791], [6.045, 7.952, 22.607], [6.046, 5.232, 22.422], [2.548, 6.487, 24.004], [2.547, 5.233, 22.422], [10.065, 9.563, 18.576], [9.643, 5.676, 20.342], [6.043, 1.232, 23.996], [5.941, 2.307, 19.306], [4.293, -0.062, 24.36], [2.571, 4.057, 18.88], [7.794, 9.069, 22.893], [0.795, 3.824, 22.91], [2.542, 2.707, 22.614], [7.634, 8.072, 19.136], [7.791, 2.379, 24.43], [9.542, 1.232, 23.998], [9.544, 2.71, 22.617], [7.537, 8.802, 17.253], [4.081, 2.554, 18.461], [7.645, 3.937, 20.507], [7.794, 7.633, 24.426], [2.538, -0.017, 22.409], [9.548, 5.238, 22.428], [9.541, -0.015, 22.409], [2.546, 7.954, 22.606], [7.704, 6.446, 20.526], [0.792, 2.378, 24.431], [6.043, -0.019, 22.408], [1.369, 3.104, 14.702], [4.294, 3.822, 22.902], [2.348, 0.181, 20.306], [4.342, 4.177, 20.788], [5.972, 5.338, 20.241], [4.296, 7.635, 24.425], [2.65, 5.459, 20.336], [5.82, 0.567, 20.444], [0.795, 2.922, 19.083], [8.087, 9.202, 20.727], [5.206, 4.498, 18.107], [6.045, 6.485, 24.005], [6.516, 3.838, 15.067], [0.992, 6.698, 20.082], [2.201, 1.334, 18.369], [7.791, -0.063, 24.365], [4.298, 5.19, 24.377], [5.984, 9.555, 19.138], [9.565, 1.759, 18.87], [0.798, 1.429, 20.588], [4.295, 9.07, 22.889], [3.088, 6.654, 18.501], [4.218, 9.389, 20.773], [7.796, 5.19, 24.383], [3.319, 3.394, 16.555], [9.546, 7.956, 22.615], [4.308, 6.743, 20.637], [9.604, 0.169, 20.306], [6.045, 2.706, 22.611], [0.803, 5.191, 24.386], [2.541, 1.232, 23.997], [7.674, 2.757, 12.903], [3.0, 10.117, 16.888], [9.618, 4.761, 16.728], [7.773, 3.838, 17.54], [0.796, 9.072, 22.891], [0.79, -0.063, 24.366], [9.548, 6.488, 24.011], [3.533, 5.368, 17.01], [7.794, 3.824, 22.908], [7.353, 1.125, 17.601], [4.292, 2.379, 24.426], [0.799, 7.634, 24.424], [5.072, 6.118, 16.075], [2.516, 9.122, 18.946], [1.406, 8.635, 16.749], [10.587, 5.496, 14.827], [4.918, 9.178, 13.0], [4.755, 9.918, 14.291], [7.831, 2.563, 18.956], [9.781, 4.423, 18.829], [9.426, 7.187, 18.953], [0.658, 8.074, 18.549], [4.482, 8.803, 17.303], [9.12, 3.566, 15.098], [0.692, 3.432, 17.065], [0.845, 8.422, 14.017], [4.975, 2.264, 12.828], [4.356, 8.15, 19.208], [9.027, 2.316, 12.15], [3.426, 10.212, 15.07], [6.517, 5.018, 16.432], [3.625, 2.894, 12.827], [2.619, 6.308, 15.424], [6.027, -0.236, 15.203], [10.864, 6.496, 17.151], [5.935, 6.963, 18.819], [8.04, 6.044, 16.331], [1.86, 3.161, 16.135], [1.011, 7.076, 15.365], [0.83, 4.194, 20.799], [7.794, 3.304, 14.369], [4.595, 0.874, 17.456], [10.409, 3.908, 14.274], [6.31, -0.314, 16.971], [3.96, 1.426, 20.312]]}, "run_times": ["melt and quench of 2 cells with the learned potential PET-MAD, 64 runs (177 atoms): 2,100 to 5,420 s each on 4 vCPUs (AMD EPYC, Intel Xeon).", "r²SCAN relaxation, 127 runs (177 atoms): 115 to 738 s each on 16 vCPUs (AMD EPYC, Intel Xeon).", "HSE06 single point, 4 runs (177 atoms): 435 to 541 s each on 16 vCPUs (AMD EPYC)."]}